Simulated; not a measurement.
{"formula": "AgZnAsS3", "space_group": "Cc", "property": "vacancy", "of": {"defect": "Zn vacancy", "charge": 0}, "method": {"name": "r²SCAN supercell, relaxed in a fixed cell", "program": "dft", "known_error": "In 25 pure metals the vacancy's energy was 0.3 eV from the measured one on average and up to 1.1 eV off, and five vacancies other than O's in compounds with a gap were 0.2 to 1.1 eV too low; no alloy or metallic compound was checked, and of magnetic compounds only two oxides, whose O vacancies were 0.3 and 0.9 eV too high."}, "notes": ["It is in a supercell of 60 atoms that repeats every 11.1 Å.", "In the compound the chemical potential of Zn is at most its element's, and wherever it is lower, the vacancy costs less by as much.", "Only the neutral defect was calculated, though in a crystal with a gap a charged one may cost less.", "The remaining notes are on the crystal's structure and ground state.", "r²SCAN puts Cu's and Ag's filled d levels too high, so such a compound's gap is typically 0.6 to 1.1 eV too narrow, and can close."], "caution": "Some of these results are doubtful; see the notes after them.", "values": {"formation_energy_with_its_atom_put_in_its_element_eV": 3.49, "the_same_with_no_atom_moved_eV": 3.86, "element_as": "hcp Zn (space group P6_3/mmc)", "change_of_net_moment_muB": null}, "structure": {"cell": {"a": 6.578, "b": 11.089, "c": 7.619, "beta": 115.04}, "sites": [["Ag", "4a", 0, 0.0425, 0], ["Zn", "4a", 0.0293, 0.2865, 0.5298], ["As", "4a", 0.4974, 0.1364, 0.5012], ["S", "4a", 0.379, 0.3708, 0.1547], ["S", "4a", 0.423, 0.2706, 0.7038], ["S", "4a", 0.4261, 0.0338, 0.1248]], "relaxed_in": "r²SCAN", "starting_structure": "a calculated one from the Alexandria database"}, "ground_state": {"method": "r²SCAN", "program": "dft", "energy_above_hull_meV_per_atom": 35, "magnetic_order": "none"}, "notes_on_the_results": {"notes": ["Relaxing moves the nearest atoms: 4 S by between 0.11 Å inwards and 0.11 Å outwards.", "It has a moment of 1.76 μB. This cell's electrons don't divide between the spins in whole numbers, as a lone defect's would, so its moment is unsure. The crystal's gap in r²SCAN is 2.31 eV, and the vacancy leaves 2.0 empty states about 0.1 eV above the valence band.", "A learned potential (PET-OMat) gave DFT its first guess, and found no other low minimum by pushing the atoms around this vacancy. Four further starting structures for DFT had a new bond between two of the vacancy's anions. Those gave no clearly lower form. Also relaxed: the same site from a starting structure with bonded anions, 0.11 eV higher (its largest move is S's 1.09 Å and its shortest new contact is S–S at 2.12 Å); the same site from a starting structure with bonded anions, 0.37 eV higher (its largest move is S's 1.45 Å and its shortest new contact is S–S at 2.07 Å). A hybrid might put the form with bonded anions lowest, since a functional without exact exchange favours holes that are spread out. HSE with 34.5% exact exchange and spin–orbit coupling puts the Te–Te pair of CdTe's Cd vacancy 0.52 eV under the tetrahedral form (Kavanagh et al., arXiv:2103.00984)."]}, "run_times": {"this_property": ["The learned potential PET-OMat, relaxations of a supercell with a vacancy (59 atoms, 1 defect position): 35 s on 16 vCPUs (AMD EPYC).", "r²SCAN relaxation in a fixed cell, 8 runs (6 k-points): from 27 s (60 atoms, 5 steps) to 68 s (59 atoms, 13 steps) on 16 vCPUs, summing to 6.7 min.", "r²SCAN single point, 14 runs: from 20 s (59 atoms, 6 k-points, spin-polarised) to 72 s (59 atoms, 18 k-points, spin-polarised) on 16 vCPUs, summing to 8.2 min.", "r²SCAN single point, 2 runs (12 atoms): 10 s (30 k-points) and 18 s (90 k-points) on 4 vCPUs (AMD EPYC).", "Together these used 4.2 vCPU-hours.", "Its runs, timed or not, include those on the perfect crystal, but not any shared ones behind its element's energy."]}}